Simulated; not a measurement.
{"formula": "V4AuGeC2", "space_group": "P-6m2", "property": "Bader charges", "method": {"name": "r²SCAN, with Bader's analysis of the density", "program": "our DFT code", "known_error": "In our tests on over 100 crystals, our DFT code's and VASP's mean charges of an element differed by 0.01 e in the median, and by about 0.3 e at most, in perchlorates, where our DFT code's match a calculation with all the electrons."}, "notes": ["Sites are numbered by element in the order of the structure's list, and are given only where an element's atoms differ by 0.05 e or more.", "A Bader charge is not an oxidation state: in a salt it's usually smaller, and in an alloy it also counts how the atoms share the space.", "Our own script averages the atoms' charges, and gives any maximum of the density on a bond between two like atoms of a non-metal or metalloid to those atoms.", "Electrons between the atoms, as in an electride, count as an atom's unless the density has a maximum there.", "The values leave out spin–orbit coupling."], "structure": {"cell": {"a": 2.97, "c": 12.646}, "sites": [["V", "2g", 0, 0, 0.3437], ["V", "2h", "1/3", "2/3", 0.1762], ["Au", "1a", 0, 0, 0], ["Ge", "1d", "1/3", "2/3", 0.5], ["C", "2i", "2/3", "1/3", 0.2576]], "relaxed_in": "r²SCAN", "starting_structure": "a calculated one from the Open Quantum Materials Database"}, "values": {"mean_charges_e": {"V": 1.31, "Au": -0.86, "Ge": -0.78, "C": -1.81}, "charges_of_unlike_sites_e": {"V1": 1.26, "V2": 1.36}, "mean_basin_volumes_Å3": {"V": 9.0, "Au": 21.0, "Ge": 18.2, "C": 10.7}}, "ground_state": {"method": "r²SCAN", "program": "our DFT code", "energy_above_hull_meV_per_atom": 31, "magnetic_order": "none"}, "run_times": {"this_property": ["Our DFT code, r²SCAN single point with Bader charges (8 atoms, 1,156 k-points): 24 s on 4 vCPUs (AMD EPYC)."]}}